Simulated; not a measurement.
{"formula": "GdFe3(BO3)4", "space_group": "R32", "property": "relaxed structure and ground state", "method": {"name": "vdW-DF3-opt2", "program": "VASP 6.6.1", "in_general": "The crystal is relaxed with density functional theory in VASP, a plane-wave PAW code, using vdW-DF3-opt2, a nonlocal van der Waals functional, with spin. DFT starts from a learned potential's guess (PET-MAD or PET-OMat) where that lies near the starting structure, and from the starting structure too where the guess goes far. A few collinear magnetic orders are tried wherever a moment survives, and the relaxation keeps the starting symmetry unless such an order lowers it. All this is at 0 K, for perfectly ordered crystals, without zero-point energy, spin–orbit coupling or a Hubbard U. VASP gives the energies, forces and stresses, and our own optimiser moves the atoms and the cell, with the stress corrected for the finite cutoff.", "caveats": ["This functional's exchange is a GGA's, which makes a magnetic insulator's gap far too narrow, or closes it. In our test rev-vdW-DF2 gave NiCl₂ 1.0 eV, where HSE06 gave 4.2."]}, "notes": ["This functional's exchange is a GGA's, which makes a magnetic insulator's gap far too narrow, or closes it. In our test rev-vdW-DF2 gave NiCl₂ 1.0 eV, where HSE06 gave 4.2."], "values": {"volume_Å3_per_atom": 10.07, "density_g_per_cm3": 4.62, "formation_energy_eV_per_atom": -2.25, "band_gap_eV": 0.96, "least_direct_gap_eV": 1.0, "magnetic_order": "antiferromagnetic", "net_spin_moment_μB_per_formula_unit": 0.0, "largest_atomic_spin_moment_μB": 6.81}, "structure": {"cell": {"a": 9.598, "c": 7.575}, "sites": [["Gd", "3a", 0, 0, 0], ["Fe", "9d", 0.5484, 0, 0], ["B", "3b", 0, 0, 0.5], ["B", "9e", 0.4493, 0, 0.5], ["O", "9e", 0.593, 0, 0.5], ["O", "9e", 0.8559, 0, 0.5], ["O", "18f", 0.0237, 0.2108, 0.1826]], "relaxed_in": "vdW-DF3-opt2", "starting_structure": "a measured one from the Crystallography Open Database", "before_relaxation": {"space_group": "R32", "cell": {"a": 9.52, "c": 7.544}, "sites": [["Gd", "3a", 0, 0, 0], ["Fe", "9d", 0.5499, 0, 0], ["B", "3b", 0, 0, 0.5], ["B", "9e", 0.4474, 0, 0.5], ["O", "9e", 0.5913, 0, 0.5], ["O", "9e", 0.8558, 0, 0.5], ["O", "18f", 0.0254, 0.2125, 0.1824]]}}, "measured": ["Measured at 297 K: a = 9.520 Å and c = 7.544 Å (Klimin et al., Acta Crystallographica B, 2005; COD 2100206). The relaxed volume is 2.1% larger. In the measured cell, the relaxed fractional coordinates put every atom within 0.02 Å of its measured place."], "notes_on_the_results": {"notes": ["Relaxed GdFe₃(BO₃)₄: space group R32, 20 atoms in the primitive cell, 10.07 Å³ per atom, 4.62 g/cm³", "Neighbours: Gd has 6 O at 2.37 Å [distorted GdO₆ trigonal prism; 6 more O at 3.17 Å]. Fe has 6 O (2 at 1.98, 2 at 2.03 and 2 at 2.05 Å) [FeO₆ octahedron, angles 77 to 102°]. B1 and B2 have 3 O at 1.38 Å. O1 and O2 have 1 B at 1.38 Å and 2 Fe at 2.03 to 2.05 Å. O3 has 1 B at 1.38 Å, 1 Fe at 1.98 Å (B–O–Fe 131°) and 1 Gd at 2.37 Å. The shortest Fe–Fe distance is 3.20 Å and Gd–Fe 3.78 Å.", "Formation energy: −2.250 eV per atom, from hcp Gd (space group P6_3/mmc, antiferromagnetic in vdW-DF3-opt2, unlike the real metal), ferromagnetic bcc Fe (space group Im-3m), α-rhombohedral B (space group R-3m) and O₂ molecules.", "Magnetism: antiferromagnetic, with no net moment. Fe spins are opposed in all of the Fe–Fe pairs at 3.20 Å and in all at 4.38 Å. Gd spins are opposed in all of the Gd–Gd pairs at 6.09 Å and in none at 7.50 Å. The spins form alternating (001) layers, 2.5 Å apart. The moments within atomic spheres, whose radii are about 0.4 of each atom's shortest bond and so grow with it, are Gd ±6.81, Fe ±3.75, O3 ±0.08 μB.", "This is the lowest state found from ten collinear starts. On the structure relaxed from parallel spins, rougher runs with fewer k-points give the states these energies in meV per Gd or Fe atom, by the share of pairs that are opposed: this order (all of Fe–Fe at 3.19 Å, all at 4.40 Å and all of Fe–Gd at 3.78 Å), −66; all of Fe–Fe at 3.19 Å, all at 4.40 Å and none of Fe–Gd at 3.78 Å, −64; all of Fe–Fe at 3.19 Å, 1/3 at 4.40 Å and 2/3 of Fe–Gd at 3.78 Å, −60; Fe opposed to Gd (none of Fe–Fe at 3.19 Å, none at 4.40 Å and all of Fe–Gd at 3.78 Å), −4.3; parallel, 0. With each relaxed and with the full k-points, this state lies 67 meV per Gd or Fe atom below parallel spins. The list leaves out further states, from −54 up.", "Band gap (vdW-DF3-opt2): 0.96 eV, indirect. The least direct gap is 1.00 eV. That is in the zone of the magnetic cell, which is twice as large as the crystal's primitive cell and folds its bands."]}, "run_times": {"this_calculation": ["VASP, vdW-DF3-opt2 single point, 15 runs (spin-polarised): from 5.9 min (20 atoms, 3×3×3 k-mesh, light settings) to 65 min (40 atoms, 50 k-points) on 32 vCPUs, summing to 6.0 h.", "The learned potential PET-OMat, finite-difference Hessian to precondition DFT's relaxation, 2 runs: 10 s (40 atoms) and 11 s (20 atoms) on 4 vCPUs (AMD EPYC).", "VASP, vdW-DF3-opt2 relaxation, 2 runs (spin-polarised, 4 steps): 16 min (20 atoms, 54 k-points) and 61 min (40 atoms, 3×3×3 k-mesh) on 32 vCPUs (AMD EPYC).", "VASP, vdW-DF3-opt2 single point with band energies, 2 runs (40 atoms, 50 k-points, spin-polarised): 82 min (bands at 50 k-points) and 2.4 h (bands at 112 k-points) on 32 vCPUs.", "Together these used 353 vCPU-hours."]}}